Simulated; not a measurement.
{"formula": "LuHSe", "space_group": "P-6m2", "property": "Bader charges", "method": {"name": "r²SCAN, with Bader's analysis of the density", "program": "our DFT code", "known_error": "In our tests on over 100 crystals, our DFT code's and VASP's mean charges of an element differed by 0.01 e in the median, and by about 0.3 e at most, in perchlorates, where our DFT code's match a calculation with all the electrons."}, "notes": ["A Bader charge is not an oxidation state: in a salt it's usually smaller, and in an alloy it also counts how the atoms share the space.", "Our own script averages the atoms' charges, and gives any maximum of the density on a bond between two like atoms of a non-metal or metalloid to those atoms.", "The remaining notes are on the crystal's structure and ground state.", "The gap in r²SCAN is typically 20 to 30% too narrow, by our tests."], "caution": "The crystal's structure or ground state is in some doubt; see the notes after the results.", "structure": {"cell": {"a": 3.738, "c": 3.836}, "sites": [["Lu", "1a", 0, 0, 0], ["H", "1c", "1/3", "2/3", 0], ["Se", "1f", "2/3", "1/3", 0.5]], "relaxed_in": "r²SCAN", "starting_structure": "a calculated one from the Materials Project"}, "values": {"mean_charges_e": {"Lu": 1.88, "H": -0.63, "Se": -1.25}, "mean_basin_volumes_Å3": {"Lu": 13.3, "H": 7.1, "Se": 26.1}}, "ground_state": {"method": "r²SCAN", "program": "our DFT code", "energy_above_hull_meV_per_atom": 0, "magnetic_order": "none"}, "notes_on_the_results": {"notes": ["The remaining notes are on the crystal's structure and ground state.", "Learned potentials relaxed some other structures of this formula and put them higher, and DFT didn't calculate them, so one may still be lower."]}, "run_times": {"this_property": ["Our DFT code, r²SCAN single point with Bader charges (3 atoms, 10×10×10 k-mesh): 12 s on 4 vCPUs (Intel Xeon)."]}}